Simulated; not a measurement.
{"film": "amorphous SiO₂ with one OH group to six Si", "guest": "Ta", "charge": "0", "method": "Plane-wave PAW DFT in our DFT code, at Γ, in fixed periodic cells with one added atom of the guest. Many starts were proposed by a learned potential, and r²SCAN found every structure here, with a cutoff of 330 eV, coarse grids and a held total spin. Energies are single points at those structures, with a free spin and the program's search for lower electronic states, in r²SCAN, r²SCAN+rVV10 and PBEsol at 570 eV, and in HSE06 and DD-PBE0 at 510 eV. (The cutoffs are smooth, and the program's warnings quote their upper ends, 10% higher.) Another method may prefer another site, spin or path than r²SCAN's. DD-PBE0 is PBE0 with 1/ε∞ of exact exchange, here 0.47. A full shell with a wide gap was tested for a magnetic state only in r²SCAN. There is no spin–orbit coupling, and no thermal or zero-point term. A cell's highest filled and lowest empty Kohn–Sham levels are given where they lie at the guest, shifted for its images, which can put them outside the gap.", "cells": "The film is modelled by 5 periodic cells, with no surface, which were chosen from 12 for a low energy and a wide gap. Each was built from chosen groups, with no dangling bond, by Wooten, Winer and Weaire's bond switching on our own rough springs, at a chosen 2.15 g/cm³, so its chemistry is assumed, and a deposited film has more defects. The learned potential PET-MAD-S 1.6 then relaxed each, with or without a brief anneal, and kept whichever of 60 or more local disturbances lowered it, and r²SCAN+rVV10 relaxed it to zero stress. This record uses 3 of them.", "check_against_measurements": "This film and charge haven't been checked. In the method's main check, which it missed, singly charged ions' barriers in SiO₂ and As₂Se₃ were about a quarter too low. Six looser comparisons were from 56% too low to 31% too high, and four disputed or doubtful measurements were missed by factors of 2 to 9.", "known_errors": "Cells' barriers scatter by a median 21% of their mean. A missed chain leaves a barrier too high, and a missed site too low. Searched twice as hard from another seed, 11 barriers under 2.8 eV moved by a mean of 7% (37% at worst). Higher ones are usually too high: 11 moved by a mean of 12% (39% at worst), mostly downwards. The RPA, at r²SCAN's structures, differed from 113 full shells' barriers by a mean of 4%, and VASP's r²SCAN from 14 barriers by 1%. In cells four times as large, 9 barriers at charge +1 moved by a mean of 1.4%, and 3 other saddles weren't found again. Real films have rarer and deeper traps, and other defects, than a few small cells do.", "film_alone": {"atoms_in_a_cell": {"Si": 36, "O": 75, "H": 6}, "density_g_per_cm3": 2.2, "r²SCAN_permittivity_at_Γ_as_a_median_of_three_cells": {"static": 3.94, "optical": 2.13}, "gap_at_Γ_eV": {"r²SCAN": 6.36, "r²SCAN+rVV10": 6.23, "PBEsol": 5.64, "HSE06": 7.5, "DD-PBE0": 10.59}}, "definitions": "A cell's barrier is the highest top on the lowest chain of hops found that takes the guest from its lowest site to a site at least 10 Å away, and counts from the lowest site. The search, in r²SCAN, pulled the guest from the low sites in many directions, ran elastic bands between some of them, converged the saddles that mattered, and relaxed to both sides of each. The other methods were run only at the first site and r²SCAN's one or two highest tops, so they can miss their own highest. It's that atom's own barrier, with no field and no other defect. The charge is the whole cell's, and the barrier has no correction for its images. The film's strain energy is that of its atoms as they stand, with the guest taken away, over the untouched film. Its lasting change compares the last site with the first, each emptied and relaxed. Two of the film's atoms count as bonded up to 0.33 Å over their covalent radii's sum, unless both are Si, Ge, B or P and they share two or more N, O or C neighbours. A bond is listed as broken or made only if their distance also changes by over 0.5 Å, and a metal's contacts with metals, Si or Ge aren't listed.", "this_charge's_mean_energy_over_the_stablest_at_mid-gap_eV": {"r²SCAN": 0.8, "HSE06": 1.09}, "mean_barrier_eV": {"r²SCAN": 6.88, "r²SCAN+rVV10": 6.85, "PBEsol": 6.18, "HSE06": 6.93, "DD-PBE0": 7.39}, "methods_spread_percent_of_r²SCAN's": 18, "methods_agree_on_the_cells'_order": false, "rates": {"about": "log₁₀ of the rate a second of such a move, from each method's mean barrier, with an assumed prefactor of 10¹³ a second, no field, and the film and the charge unchanged. An error of 0.2 eV is 1.5 powers of ten at 400 °C.", "100 °C": {"r²SCAN": -79.9, "r²SCAN+rVV10": -79.5, "PBEsol": -70.5, "HSE06": -80.6, "DD-PBE0": -86.8, "r²SCAN's_slowest_and_fastest_cells": [-85.4, -76.7]}, "400 °C": {"r²SCAN": -38.5, "r²SCAN+rVV10": -38.3, "PBEsol": -33.3, "HSE06": -38.9, "DD-PBE0": -42.3, "r²SCAN's_slowest_and_fastest_cells": [-41.6, -36.7]}}, "by_cell": {"cell 1": {"search": "293 pulls (91 of them drawing together atoms of the film that had lost a bond) and 8 bands met 218 sites and 8 converged saddles, in 17,297 force calls, of which the last 8,533 gained little or nothing.", "barrier_eV": {"r²SCAN": 6.64, "r²SCAN+rVV10": 6.62, "PBEsol": 6.0, "HSE06": 6.69, "DD-PBE0": 7.2}, "r²SCAN": {"lowest_site": {"film's_bonds_changed": {"broken": {"Si–O": 1, "O–H": 2}, "made": {"Si–H": 1}}, "neighbours_Å": "H 1.77, O 1.89, O 1.97, O 1.99, O 2.26, O 2.34", "guest's_Bader_charge_e": 2.45, "cell's_moment_μB": 1.0, "guest's_Hirshfeld_moment_μB": 0.77, "highest_filled_level": {"over_the_film's_valence_edge_eV": 4.41, "share_on_the_guest": 0.59}, "lowest_empty_level": {"over_the_film's_valence_edge_eV": 6.08, "share_on_the_guest": 0.58}, "film's_strain_energy_eV": 13.55, "atoms_within_3.6_Å_of_the_guest_xyz": "H -0.28 1.41 -1.04; O 1.76 -0.15 -0.67; O -0.69 -1.79 -0.43; O -0.52 -0.48 1.86; O 0.39 1.82 1.29; O -2.27 0.54 0.04; H -2.31 1.52 0.12; Si 3.04 -1.00 -0.18; Si -2.05 -2.48 0.08; Si -0.05 3.23 0.57; Si -1.79 -1.06 2.61; Si 0.66 1.55 2.95; O 2.83 -1.34 1.41; O 1.51 0.22 3.20"}, "highest_top": {"distance_from_the_lowest_site_Å": 3.4, "film's_bonds_changed_since_then": {"made": {"Si–O": 2}}, "neighbours_Å": "H 1.66, O 1.85, O 2.05, O 2.15", "guest's_Bader_charge_e": 2.08, "cell's_moment_μB": 1.0, "guest's_Hirshfeld_moment_μB": 0.82, "highest_filled_level": {"over_the_film's_valence_edge_eV": 3.12, "share_on_the_guest": 0.66}, "lowest_empty_level": {"over_the_film's_valence_edge_eV": 4.12, "share_on_the_guest": 0.67}, "film's_strain_energy_eV": 14.36, "atoms_within_3.6_Å_of_the_guest_xyz": "H -0.90 1.36 0.31; O 0.96 0.89 -1.30; O -1.69 0.07 -1.16; O -0.83 -1.96 -0.23; O 0.77 2.46 0.79; Si -1.99 -1.75 -1.55; Si 2.46 1.58 -1.44; Si -0.31 -3.19 0.81; O -1.62 2.70 1.23; O 3.08 1.43 0.09; O -1.03 -1.54 -2.89; Si -3.33 0.37 -0.88; Si 2.27 2.31 1.30; O -0.64 -2.60 2.26; O 1.29 -3.26 0.64"}, "hops": [{"top_eV": 6.64, "top_is": "the highest point of a pull or a band, as no saddle converged", "neighbours_at_the_top_Å": "H 1.66, O 1.85, O 2.05, O 2.15", "next_site_eV": 0.84, "neighbours_there_Å": "H 1.74, O 1.90, O 1.95, O 1.96, O 2.44, O 2.54", "guest_moves_Å": 1.1, "film's_largest_move_Å": 4.3, "lesser_sites_passed": 3}, {"top_eV": 4.5, "top_is": "the highest point of a pull or a band, as no saddle converged", "neighbours_at_the_top_Å": "H 1.75, O 1.84, O 1.93, O 2.11, O 2.15", "next_site_eV": 1.95, "neighbours_there_Å": "H 1.75, O 1.83, O 1.94, O 2.14, O 2.19", "guest_moves_Å": 1.7, "film's_largest_move_Å": 3.3, "lesser_sites_passed": 1}, {"top_eV": 3.12, "neighbours_at_the_top_Å": "H 1.78, O 1.79, O 1.91, O 2.34, O 2.73, O 2.93", "next_site_eV": 1.6, "neighbours_there_Å": "O 1.74, H 1.76, O 2.03, O 2.22, O 2.36, O 2.92", "guest_moves_Å": 1.3, "film's_largest_move_Å": 2.0, "lesser_sites_passed": 1}, {"top_eV": 4.93, "top_is": "the highest point of a pull or a band, as no saddle converged", "neighbours_at_the_top_Å": "O 1.72, H 1.76, O 2.15, O 2.15, O 2.40, O 2.82", "next_site_eV": 2.59, "neighbours_there_Å": "O 1.72, H 1.77, O 1.95, O 2.53", "guest_moves_Å": 2.6, "film's_largest_move_Å": 2.3}, {"top_eV": 3.89, "top_is": "the highest point of a pull or a band, as no saddle converged", "neighbours_at_the_top_Å": "O 1.71, H 1.76, O 2.06, O 2.38, O 2.42", "next_site_eV": 1.18, "neighbours_there_Å": "O 1.73, H 1.77, H 1.77, O 2.32, O 2.44", "guest_moves_Å": 3.0, "film's_largest_move_Å": 5.1, "lesser_sites_passed": 2}, {"top_eV": 2.38, "neighbours_at_the_top_Å": "O 1.70, H 1.77, O 2.10, O 2.40, O 2.58, O 2.71", "next_site_eV": 1.38, "neighbours_there_Å": "O 1.72, H 1.77, O 1.93, O 2.30, O 2.60", "guest_moves_Å": 6.0, "film's_largest_move_Å": 6.3, "lesser_sites_passed": 5}], "film's_bonds_changed_at_the_end": {"broken": {"Si–H": 1, "Si–O": 3, "O–H": 1}, "made": {"Si–O": 3, "Si–H": 1, "O–H": 1}}, "lasting_change_in_the_film_eV": -0.7}}, "cell 2": {"search": "500 pulls (201 of them drawing together atoms of the film that had lost a bond) and 6 bands met 324 sites and 8 converged saddles, in 26,507 force calls, of which the last 7,608 gained little or nothing.", "barrier_eV": {"r²SCAN": 6.72, "r²SCAN+rVV10": 6.73, "PBEsol": 6.08, "HSE06": 6.62, "DD-PBE0": 6.93}, "r²SCAN": {"lowest_site": {"film's_bonds_changed": {"broken": {"Si–O": 2, "O–H": 3}, "made": {"Si–O": 2, "H–H": 1}}, "neighbours_Å": "H 1.75, O 1.92, O 1.92, O 1.95, O 2.49", "guest's_Bader_charge_e": 2.37, "cell's_moment_μB": 1.0, "guest's_Hirshfeld_moment_μB": 0.78, "highest_filled_level": {"over_the_film's_valence_edge_eV": 4.06, "share_on_the_guest": 0.61}, "lowest_empty_level": {"over_the_film's_valence_edge_eV": 5.66, "share_on_the_guest": 0.6}, "film's_strain_energy_eV": 12.62, "atoms_within_3.6_Å_of_the_guest_xyz": "H 1.39 -1.04 -0.14; O 1.19 1.46 0.32; O -0.90 -0.92 -1.42; O -0.99 -0.29 1.66; O -1.68 1.79 -0.41; Si -0.79 -0.28 -2.90; Si -0.19 -1.05 2.84; O 0.63 0.50 -2.97; Si 2.80 1.43 0.58; O 1.20 -0.23 3.14; O 0.26 -2.54 2.34; O 3.23 0.15 1.46; Si -2.64 1.65 -1.76"}, "highest_top": {"distance_from_the_lowest_site_Å": 9.0, "film's_bonds_changed_since_then": {"broken": {"Si–O": 2, "H–H": 1}, "made": {"Si–O": 3, "O–H": 1}}, "neighbours_Å": "H 1.71, H 1.72, O 2.06, O 2.15, O 2.21, O 2.68", "guest's_Bader_charge_e": 2.16, "cell's_moment_μB": 1.0, "guest's_Hirshfeld_moment_μB": 0.83, "lowest_empty_level": {"over_the_film's_valence_edge_eV": 3.95, "share_on_the_guest": 0.62}, "film's_strain_energy_eV": 14.49, "atoms_within_3.6_Å_of_the_guest_xyz": "H -0.57 1.21 1.07; H 1.55 -0.68 0.33; O 0.88 1.68 -0.82; O -1.31 -1.35 -1.05; O -1.40 -1.10 1.31; H 0.78 2.41 -0.14; O -1.88 1.07 -1.58; Si -1.91 -0.38 -2.28; Si -2.10 -2.15 0.21; O 2.00 0.26 2.75; Si -2.04 -0.67 2.83; Si 0.77 2.64 -2.29; O -0.86 -0.57 -3.44"}, "hops": [{"top_eV": 5.59, "top_is": "the highest point of a pull or a band, as no saddle converged", "neighbours_at_the_top_Å": "H 1.74, H 1.77, O 2.06, O 2.13, O 2.22, O 2.31, O 2.58, O 2.85", "next_site_eV": 1.55, "neighbours_there_Å": "H 1.76, H 1.80, O 1.87, O 2.06, O 2.27, O 2.31", "guest_moves_Å": 1.0, "film's_largest_move_Å": 3.9}, {"top_eV": 3.73, "top_is": "the highest point of a pull or a band, as no saddle converged", "neighbours_at_the_top_Å": "O 1.80, H 1.83, H 1.85, O 2.06, O 2.22, O 2.27", "next_site_eV": 1.44, "neighbours_there_Å": "H 1.76, H 1.82, O 1.87, O 2.04, O 2.26, O 2.29", "guest_moves_Å": 0.2, "film's_largest_move_Å": 1.5}, {"top_eV": 3.98, "neighbours_at_the_top_Å": "H 1.74, H 1.75, O 1.80, O 2.13, O 2.58, O 2.73", "next_site_eV": 1.01, "neighbours_there_Å": "H 1.76, H 1.76, O 1.88, O 1.97, O 2.36", "guest_moves_Å": 5.4, "film's_largest_move_Å": 5.2, "lesser_sites_passed": 7}, {"top_eV": 4.2, "top_is": "the highest point of a pull or a band, as no saddle converged", "neighbours_at_the_top_Å": "H 1.72, H 1.72, O 1.86, O 2.11, O 2.36", "next_site_eV": 1.01, "neighbours_there_Å": "H 1.76, H 1.76, O 1.88, O 1.97, O 2.36", "guest_moves_Å": 0.0, "film's_largest_move_Å": 2.5, "lesser_sites_passed": 2}, {"top_eV": 6.72, "neighbours_at_the_top_Å": "H 1.71, H 1.72, O 2.06, O 2.15, O 2.21, O 2.68", "next_site_eV": 3.88, "neighbours_there_Å": "H 1.72, H 1.74, O 1.85, O 2.18, O 2.43, O 2.48", "guest_moves_Å": 4.4, "film's_largest_move_Å": 5.6, "lesser_sites_passed": 1}, {"top_eV": 5.62, "top_is": "the highest point of a pull or a band, as no saddle converged", "neighbours_at_the_top_Å": "H 1.71, H 1.75, O 2.08, O 2.21, O 2.27, O 2.56, O 2.57, O 2.86", "next_site_eV": 3.38, "neighbours_there_Å": "H 1.74, O 1.88, H 1.90, O 1.93, O 2.20", "guest_moves_Å": 3.0, "film's_largest_move_Å": 4.8}], "film's_bonds_changed_at_the_end": {"broken": {"Si–O": 3, "O–H": 1, "H–H": 1}, "made": {"Si–O": 3, "Si–H": 1, "O–H": 2}}, "lasting_change_in_the_film_eV": 1.91}}, "cell 3": {"search": "184 pulls (49 of them drawing together atoms of the film that had lost a bond) and 2 bands met 143 sites and 5 converged saddles, in 10,274 force calls, of which the last 7,810 gained little or nothing.", "barrier_eV": {"r²SCAN+rVV10": 7.2, "PBEsol": 6.45, "HSE06": 7.48, "DD-PBE0": 8.04}, "r²SCAN": {"lowest_site": {"film's_bonds_changed": {"broken": {"Si–O": 1, "O–H": 2}, "made": {"Si–O": 1}}, "neighbours_Å": "H 1.74, H 1.79, O 1.91, O 1.95, O 2.34", "guest's_Bader_charge_e": 2.25, "cell's_moment_μB": 1.0, "guest's_Hirshfeld_moment_μB": 0.81, "highest_filled_level": {"over_the_film's_valence_edge_eV": 4.48, "share_on_the_guest": 0.59}, "lowest_empty_level": {"over_the_film's_valence_edge_eV": 5.87, "share_on_the_guest": 0.54}, "film's_strain_energy_eV": 11.17, "atoms_within_3.6_Å_of_the_guest_xyz": "H -1.35 0.62 0.91; H -0.24 0.00 -1.78; O 1.09 -1.10 1.10; O 1.54 1.17 -0.25; O -1.50 -1.80 -0.12; H -1.18 -2.37 -0.85; O -0.61 2.95 -0.81; Si 2.68 -1.32 1.28; Si 2.41 1.55 -1.54; O -1.81 -1.49 2.37; O 1.84 -2.07 -1.89; Si -2.15 -2.53 1.21"}, "highest_top": {"distance_from_the_lowest_site_Å": 10.4, "film's_bonds_changed_since_then": {"broken": {"Si–O": 3}, "made": {"Si–O": 2, "Si–H": 1}}, "neighbours_Å": "H 1.72, H 1.75, O 1.82, O 2.18, O 2.40, O 2.89", "guest's_Bader_charge_e": 2.21, "cell's_moment_μB": 1.0, "guest's_Hirshfeld_moment_μB": 0.73, "highest_filled_level": {"over_the_film's_valence_edge_eV": 2.0, "share_on_the_guest": 0.48}, "lowest_empty_level": {"over_the_film's_valence_edge_eV": 3.83, "share_on_the_guest": 0.63}, "film's_strain_energy_eV": 16.31, "atoms_within_3.6_Å_of_the_guest_xyz": "H -0.17 -1.40 -0.97; H 1.17 -1.31 0.06; O 1.49 0.89 -0.55; O -1.97 -0.69 0.64; O -1.18 1.47 1.49; O -0.12 0.17 -2.79; O -0.36 2.44 -1.51; Si 2.46 -1.17 1.05; Si 1.26 2.12 -1.62; O -0.46 -2.76 1.19; Si -2.64 0.63 1.48; Si -2.00 -2.33 1.16; O 3.00 0.09 1.85"}, "hops": [{"top_eV": 2.71, "neighbours_at_the_top_Å": "H 1.71, H 1.74, O 1.79, O 2.17, O 2.76", "next_site_eV": 0.45, "neighbours_there_Å": "H 1.75, H 1.76, O 1.94, O 1.96, O 2.45, O 2.58, O 2.61", "guest_moves_Å": 3.1, "film's_largest_move_Å": 4.6, "lesser_sites_passed": 3}, {"top_eV": 5.6, "top_is": "the highest point of a pull or a band, as no saddle converged", "neighbours_at_the_top_Å": "H 1.69, H 1.76, O 2.01, O 2.15, O 2.19, O 2.36", "next_site_eV": 3.56, "neighbours_there_Å": "H 1.74, H 1.79, O 1.93, O 2.17, O 2.24, O 2.43, O 2.58", "guest_moves_Å": 2.7, "film's_largest_move_Å": 4.7}, {"top_eV": 5.94, "top_is": "the highest point of a pull or a band, as no saddle converged", "neighbours_at_the_top_Å": "H 1.69, H 1.73, O 2.03, O 2.21, O 2.22, O 2.26, O 2.94", "next_site_eV": 4.65, "neighbours_there_Å": "H 1.73, H 1.75, O 1.95, O 2.16, O 2.25, O 2.40, O 2.73", "guest_moves_Å": 2.8, "film's_largest_move_Å": 4.5}, {"top_eV": 6.0, "top_is": "the highest point of a pull or a band, as no saddle converged", "neighbours_at_the_top_Å": "H 1.73, H 1.77, O 1.96, O 2.09, O 2.31, O 2.32, O 2.65", "next_site_eV": 2.66, "neighbours_there_Å": "H 1.74, H 1.76, O 1.87, O 2.09, O 2.21", "guest_moves_Å": 4.0, "film's_largest_move_Å": 6.0, "lesser_sites_passed": 4}, {"top_eV": 7.05, "top_is": "the highest point of a pull or a band, as no saddle converged", "neighbours_at_the_top_Å": "H 1.70, H 1.73, O 2.01, O 2.12, O 2.28, O 2.37", "next_site_eV": 3.37, "neighbours_there_Å": "H 1.73, H 1.74, O 1.91, O 2.19, O 2.23", "guest_moves_Å": 1.6, "film's_largest_move_Å": 1.9, "lesser_sites_passed": 1}, {"top_is": "the highest point of a pull or a band, as no saddle converged", "neighbours_at_the_top_Å": "H 1.72, H 1.75, O 1.82, O 2.18, O 2.40, O 2.89", "next_site_eV": 6.29, "neighbours_there_Å": "H 1.71, O 1.80, H 1.80, O 2.12, O 2.32, O 2.36", "guest_moves_Å": 3.2, "film's_largest_move_Å": 3.4}], "film's_bonds_changed_at_the_end": {"broken": {"Si–O": 3}, "made": {"Si–O": 2, "Si–H": 1}}, "lasting_change_in_the_film_eV": 2.43}}}, "doubts": ["Some of these results are doubtful; see the notes after them."], "notes_on_the_results": {"doubts": ["The highest top in cell 1 is the highest point of a pull or a band, as no saddle converged, so it's rough.", "In the single step over the highest top in cell 1, one of the film's atoms moves 3.6 Å, and the guest only 0.3 Å. That may be what frees the guest, or a lower chain may avoid it.", "In cell 2 the guest leaves the film damaged, so a lower way probably exists, which may be a collective one.", "The highest top in cell 3 is the highest point of a pull or a band, as no saddle converged, so it's rough.", "In cell 3 the guest leaves the film damaged, so a lower way probably exists, which may be a collective one."]}, "run_times": ["further relaxations at one charge, in r²SCAN at the searches' cutoff, in our DFT code, 3 runs (118 atoms): 147 to 157 s each on one H100.", "a stretch of the search for hops, in r²SCAN at the searches' cutoff, in our DFT code, 7 runs (118 atoms): 636 to 4,239 s each on one H100.", "searches for saddles and their ends with a learned potential, and not DFT, 6 runs (118 atoms): 433 to 1,101 s each on one shared H100.", "bands that could complete a lower chain, in r²SCAN at the searches' cutoff, in our DFT code (118 atoms): 154 s on one H100.", "single points in r²SCAN, with the search for lower states, in our DFT code, 12 runs (117 to 118 atoms): 146 to 1,531 s each on 8 vCPUs (AMD EPYC 9755).", "single points in r²SCAN, then r²SCAN+rVV10, then PBEsol, with the search for lower states, in our DFT code, 6 runs (118 atoms): 234 to 453 s each on 8 vCPUs (AMD EPYC 9755).", "single points in HSE06, then DD-PBE0, with the search for lower states, in our DFT code, 6 runs (118 atoms): 30 to 47 s each on one H100.", "relaxations of the film with the guest taken out, in r²SCAN at the searches' cutoff, in our DFT code, 3 runs (117 atoms): 413 to 1,159 s each on 4 vCPUs (AMD EPYC 9755)."]}